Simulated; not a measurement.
{"formula": "CsMgAuSe2", "space_group": "Cmme", "property": "band gap", "method": {"name": "HSE06, without phonons or spin–orbit coupling, but for the values that name the coupling", "program": "dft", "known_error": "In our tests on 150 semiconductors to which it gave 1 to 4 eV, HSE06 missed the measured gap by 0.3 eV on average, and was up to about 1 eV too narrow in ionic ones."}, "notes": ["The change that spin–orbit coupling makes to the gap is from HSE06 made self-consistent with it.", "In our tests on 16 gaps under 4 eV, HSE06 with the coupling was 0.2 eV narrower than measured on average, and it can be 1 eV narrower in an ionic crystal.", "Coordinates of k are in the reciprocal axes of the conventional cell."], "values": {"band_gap_eV": 2.96, "gap_type": "direct", "valence_top_at": "zone-boundary point k = (0, 1, 0)", "conduction_bottom_at": "zone-boundary point k = (0, 1, 0)", "least_direct_gap_eV": 2.96, "band_gap_with_spin_orbit_eV": 2.79, "least_direct_gap_with_spin_orbit_eV": 2.79}, "structure": {"cell": {"a": 6.497, "b": 14.404, "c": 6.231}, "sites": [["Cs", "4g", 0, 0.25, 0.2843], ["Mg", "4a", 0.25, 0, 0], ["Au", "4d", 0, 0, 0.5], ["Se", "8m", 0, 0.1103, 0.7971]], "relaxed_in": "r²SCAN+rVV10", "starting_structure": "a calculated one, made by putting other elements into a structure from the Materials Project or the Crystallography Open Database and relaxing it with the learned potential PET-OMat"}, "ground_state": {"method": "r²SCAN+rVV10", "program": "dft", "energy_above_hull_meV_per_atom": 0, "band_gap_eV": 2.45, "band_gap_with_spin_orbit_eV": 2.25, "magnetic_order": "none"}, "run_times": {"this_property": ["HSE06 single point with band energies, 2 runs (10 atoms): 12 s (36 k-points, bands at 3 k-points) and 12 s (3×3×3 k-mesh, bands at 1 k-point) on 16 vCPUs (AMD EPYC).", "HSE06+SOC single point with band energies (10 atoms, 3×3×3 k-mesh, bands at 1 k-point): 1.9 min on 32 vCPUs (Intel Xeon).", "Together these used 69 vCPU-minutes."]}}